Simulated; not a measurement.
{"formula": "BaSnO3", "space_group": "Pm-3m", "property": "relaxed structure and ground state", "method": {"name": "RPBE", "program": "dft", "in_general": "The crystal is relaxed with density functional theory in a plane-wave PAW code, using RPBE, a GGA functional, with spin. DFT starts from a learned potential's guess (PET-MAD or PET-OMat) where that lies near the starting structure, and from the starting structure too where the guess goes far. A few collinear magnetic orders are tried wherever a moment survives, and the relaxation keeps the starting symmetry unless such an order lowers it. All this is at 0 K, for perfectly ordered crystals, without zero-point energy, spin–orbit coupling, a Hubbard U or long-range dispersion forces."}, "values": {"volume_Å3_per_atom": 14.98, "density_g_per_cm3": 6.74, "formation_energy_eV_per_atom": -1.972, "band_gap_eV": 0.23, "least_direct_gap_eV": 0.73, "magnetic_order": "none"}, "structure": {"cell": {"a": 4.215}, "sites": [["Ba", "1a", 0, 0, 0], ["Sn", "1b", 0.5, 0.5, 0.5], ["O", "3c", 0, 0.5, 0.5]], "relaxed_in": "RPBE", "starting_structure": "a measured one from the Crystallography Open Database", "before_relaxation": {"space_group": "Pm-3m", "cell": {"a": 4.108}, "sites": [["Ba", "1a", 0, 0, 0], ["Sn", "1b", 0.5, 0.5, 0.5], ["O", "3c", 0, 0.5, 0.5]]}}, "measured": ["Measured at an unlisted temperature: a = 4.108 Å (Megaw, Proceedings of the Physical Society, London 58, 133, 1946; COD 1538370). Cells that old were often given in kX units, and so may be 0.2% too short. The relaxed volume is 8.0% larger."], "notes_on_the_results": {"notes": ["Relaxed BaSnO₃: space group Pm-3m, 5 atoms in the primitive cell, 14.98 Å³ per atom, 6.74 g/cm³", "Neighbours: Ba has 12 O at 2.98 Å [BaO₁₂ cuboctahedron]. Sn has 6 O at 2.11 Å [SnO₆ octahedron]. O has 2 Sn at 2.11 Å (180° apart) and 4 Ba at 2.98 Å. The shortest Ba–Sn distance is 3.65 Å.", "Formation energy: −1.972 eV per atom, from bcc Ba (space group Im-3m), grey Sn (space group Fd-3m) and O₂ molecules.", "Magnetism: no moments survive from a start with parallel spins.", "Band gap (RPBE): 0.23 eV, indirect, from R to Γ. The least direct gap is 0.73 eV, at Γ."]}, "run_times": {"this_calculation": ["RPBE single point, 4 runs (5 atoms): from 2 s (256 k-points, light settings) to 8 s (256 k-points, spin-polarised, light settings) on 4 vCPUs (Intel Xeon), summing to 19 s.", "RPBE relaxation (5 atoms, 256 k-points, 5 steps): 10 s on 4 vCPUs (Intel Xeon).", "RPBE single point with band energies, 2 runs (5 atoms, 500 k-points): 5 s (bands at 4 k-points) and 7 s (bands at 79 k-points) on 4 vCPUs (Intel Xeon).", "Together these used 2.7 vCPU-minutes."]}}